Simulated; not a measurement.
{"formula": "BaPd2SbP", "space_group": "I4/mmm", "property": "surface energy and work function", "of": {"face": "(1 0 1)", "termination": "half a plane of Pd, with Ba at 0.60 Å beneath it as cut"}, "method": {"name": "r²SCAN on a slab", "program": "dft", "known_error": "In our r²SCAN tests, work functions were 0.2 eV too low on average and up to 0.7 (37 faces of 16 crystals), and five elements' mean surface energies within 21% of measurement; compounds' are untested."}, "notes": ["The surface stress is rough: in our test on one face of a metal, it went from 0.8 to 1.9 N/m with the mesh and the thickness.", "The cut leaves half of one plane on each side, and a face that ends in a whole plane can have very different values.", "The slab is bare and stoichiometric. A learned potential (PET-OMat) chose its cut and starting positions, from which r²SCAN relaxed it. A reconstruction may have been missed, and no other thickness was tried.", "The values leave out spin–orbit coupling."], "structure": {"cell": {"a": 4.58, "c": 21.191}, "sites": [["Ba", "4e", 0, 0, 0.1334], ["Pd", "4c", 0, 0.5, 0], ["Pd", "4e", 0, 0, 0.2933], ["Sb", "4e", 0, 0, 0.4289], ["P", "4d", 0, 0.5, 0.25]], "relaxed_in": "r²SCAN", "starting_structure": "a calculated one, made by putting other elements into a structure from the Materials Project or the Crystallography Open Database and relaxing it with the learned potential PET-OMat", "slab": {"atoms": 60, "thickness_A": 13.4, "surface_cell": {"a": 4.58, "b": 21.68, "gamma": 90.0}}}, "values": {"surface_energy_J_per_m2": 0.88, "work_function_eV": 3.05, "tensile_surface_stress_averaged_over_directions_N_per_m": 1.0, "outer_atoms_move_out_from_slab_middle_A": {"Pd": -0.26}}, "ground_state": {"method": "r²SCAN", "program": "dft", "energy_above_hull_meV_per_atom": 31, "magnetic_order": "none"}, "notes_on_the_results": {"notes": ["The cut breaks 8.1 Ba–Sb (3.50 Å), 4.0 Ba–P (3.37 Å), 4.0 Pd–P (2.47 Å), 4.0 Pd–Pd (3.24 Å) and 4.0 Pd–Sb (2.74 Å) bonds per nm², for the two new faces together.", "Another cut of this face gives 0.89 J/m², as the mean of its two sides."]}, "run_times": {"this_property": ["The learned potential PET-OMat, first guess at the structure, which DFT may not use (10 atoms): 9 s on 4 vCPUs (AMD EPYC).", "The learned potential PET-OMat, screening and relaxations of candidate slabs, 4 runs (at most 112 atoms): from 33 s (1 face) to 4.7 min (14 faces) on 16 vCPUs (AMD EPYC), summing to 7.3 min.", "r²SCAN relaxation in a fixed cell, 4 runs (cell with vacuum): from 50 s (20 atoms, 36 k-points, 5 steps) to 3.4 min (30 atoms, 32 k-points, 5 steps) on 16 vCPUs (Intel Xeon), summing to 10 min.", "r²SCAN single point, 8 runs: from 25 s (10 atoms, 900 k-points) to 2.9 min (60 atoms, 36 k-points, cell with vacuum) on 16 vCPUs, summing to 14 min.", "Together these used 8.4 vCPU-hours.", "These runs were for 4 cuts of its faces together."]}}